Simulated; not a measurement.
{"subject": "Segregation of Mg in place of Al to the Σ3 (111)[1-10] symmetric tilt boundary of NiAl (CsCl type)", "series": ["Guests in place of Al at the Σ3 (111)[1-10] symmetric tilt boundary of NiAl (CsCl type), in which the guest changes", "Mg in place of Al at the grain boundaries of NiAl (CsCl type), in which the boundary changes"], "method": "Plane-wave PAW r²SCAN, at a cutoff of 480 eV, with no spin–orbit coupling, zero-point energy or entropy. The periodic cell has 128 sites and one guest for every 0.57 nm² of the boundary, 8.1 Å from its images. Its size is fixed, and its second boundary, whose atoms are held, is 13.6 Å away. The learned potential PET-MAD proposed forms at the boundary from 30 starts. r²SCAN relaxed 3 of those forms, mostly the likeliest to be lowest. The perfect crystal, in a cell of 128 sites, was searched likewise. Throughout, the perfect crystal included, the guest replaces one Al atom. It may prefer another sort of site, which isn't compared here. A guest beside a vacancy wasn't tried, and a large one may lie lower there. Relaxations ran to 0.015 eV/Å, looser than the program's default, on 6 k-points with a Gaussian smearing of 0.25 eV. Each energy is a single point on 35 k-points, at a smearing of 0.15 eV, with a search for lower electronic states, extrapolated to no smearing. In those the program solves a few k-points and interpolates to the rest, which isn't its default, and the search's trials take a coarser mesh. The other cells' meshes are about as dense. The other methods are such single points on r²SCAN's lowest structures, scaled to their own volume of NiAl: PBEsol (360 eV, lengths × 0.9993) and RPBE (360 eV, lengths × 1.0186). Neighbours are an element's atoms up to 1.25 times as far as its nearest. A segregation energy is a form's energy less that of the guest's lowest form in the perfect crystal, so a negative one means that the boundary binds it. Whether the guest would dissolve or precipitate isn't tested.", "known_errors": "In our tests on 6 cases in conducting compounds, twice the area moved the lowest segregation energy by 0.03 eV on average (3% of the mean size, and at most 0.05 eV), and the change in the work of separation by 0.02 eV on average (2% of the mean size, and at most 0.03 eV). Harder searches on other potentials found a form over 0.05 eV lower, in the bulk or at the boundary, in 1 of 20 random cases, and on the faces in 1 of 20. The wider cells were of NiAl, RuAl and TiN, the searches were in those, ZrN and TaN, and neither had a silicide or an antisite.", "lab_check": "Too few measurements could be compared to pass or fail our segregation energies in conducting compounds. Against the only one, a loosely measured free energy in NiAl, r²SCAN bound the guest too strongly, by 438% of the measured size.", "clean_boundary": {"method": "r²SCAN", "crystal": "CsCl type", "sigma": 3, "disorientation_deg": 60.0, "energy_J_m2": 0.834, "excess_volume_A": 0.34, "work_of_separation_J_m2": 3.69, "roomiest_hole_radius_A": 1.94, "roomiest_hole_radius_in_the_bulk_A": 1.6, "repeat_in_coincidence_cells": 1, "found_by": "A search of 665 trials on interatomic potentials, ranked by the learned PET-MAD, varied the grains' slide, the boundary's number of atoms and its repeat, at the crystal's composition. r²SCAN relaxed the lowest candidates, and this is the lowest of those that ended soundly, or the simplest that ties with it."}, "in_the_perfect_crystal": [{"form": "in place of Al", "r²SCAN": {"site_without_the_guest": {"neighbours": "8 Ni at a mean 2.48 Å and 6 Al at a mean 2.86 Å", "Voronoi_volume_A3": 11.7}, "guest_to_neighbours_A": {"Ni": [2.55, 2.55, 2.55, 2.55, 2.55, 2.55, 2.55, 2.55], "Al": [2.86, 2.86, 2.86, 2.86, 2.86, 2.86]}, "guest_Voronoi_volume_A3": 12.4, "largest_move_of_the_host_A": 0.07, "guest_Bader_charge_e": 1.6}}], "at_the_boundary": [{"form": "in place of Al, on the plane (the roomiest site)", "such_places_per_nm2": 7.04, "r²SCAN": {"site_without_the_guest": {"neighbours": "8 Ni at a mean 2.61 Å and 6 Al at a mean 2.93 Å", "Voronoi_volume_A3": 14.0}, "guest_to_neighbours_A": {"Ni": [2.65, 2.65, 2.67, 2.67, 2.67, 2.67, 2.67, 2.67], "Al": [2.93, 2.93, 2.93, 2.93, 2.93, 2.93]}, "guest_Voronoi_volume_A3": 14.5, "largest_move_of_the_host_A": 0.07, "guest_Bader_charge_e": 1.6, "segregation_energy_eV": -0.33}}, {"form": "in place of Al, 1.8 Å from the plane", "such_places_per_nm2": 14.08, "r²SCAN": {"site_without_the_guest": {"neighbours": "7 Ni at a mean 2.46 Å and 7 Al at a mean 3.01 Å", "Voronoi_volume_A3": 12.8}, "guest_to_neighbours_A": {"Ni": [2.48, 2.48, 2.48, 2.58, 2.58, 2.58, 2.69], "Al": [2.88, 2.88, 2.88, 3.01, 3.01, 3.01, 3.36]}, "guest_Voronoi_volume_A3": 13.8, "largest_move_of_the_host_A": 0.12, "guest_Bader_charge_e": 1.59, "segregation_energy_eV": -0.15}}, {"form": "in place of Al, 3.5 Å from the plane (the tightest site)", "such_places_per_nm2": 14.08, "r²SCAN": {"site_without_the_guest": {"neighbours": "8 Ni at a mean 2.47 Å and 6 Al at a mean 2.88 Å", "Voronoi_volume_A3": 11.6}, "guest_to_neighbours_A": {"Ni": [2.4, 2.52, 2.52, 2.52, 2.52, 2.57, 2.57, 2.57], "Al": [2.83, 2.83, 2.83, 2.92, 2.92, 2.93]}, "guest_Voronoi_volume_A3": 12.2, "largest_move_of_the_host_A": 0.07, "guest_Bader_charge_e": 1.59, "segregation_energy_eV": 0.12}}], "lowest_form": {"segregation_energy_eV": {"r²SCAN": -0.33, "PBEsol": -0.31, "RPBE": -0.31}, "agreement": "The methods agree on the sign. In r²SCAN, PBEsol and RPBE the boundary binds the guest. They span 0.02 eV, or 6% of the largest."}, "cohesion": {"method": "The cell is parted at the weakest cut that was found for the clean boundary (others may be as weak) by 13 Å of vacuum, with a dipole correction, and relaxed. The change in the work of separation is the guest's energy on the faces less that in its lowest form at the boundary (Rice and Wang's measure), so a positive one strengthens it and a negative one embrittles it. This is ideal brittle parting, with no plasticity, and it matters only as far as the guest gathers there. r²SCAN relaxed 2 of the potential's forms on the faces.", "lab_check": "Too few measurements could be compared to pass or fail our changes to cohesion in conducting compounds. r²SCAN had the right sign for 0 of 2 guests that mechanical tests find to strengthen NiAl's boundaries, or for 2 of 2 with the guest left where the cut finds it. No other compound was checked.", "doubts": ["Some of these results are doubtful; see the notes after them."], "with_the_guest_in_its_lowest_form_on_or_just_under_either_face": {"form": "in place of Al, 0.3 Å beyond the outermost plane of a face that ends in Al", "r²SCAN": {"site_without_the_guest": {"neighbours": "4 Ni at a mean 2.48 Å and 3 Al at a mean 2.79 Å"}, "guest_to_neighbours_A": {"Ni": [2.64, 2.65, 2.65, 2.66], "Al": [2.94, 2.94, 2.94]}, "largest_move_of_the_host_A": 0.08, "guest_Bader_charge_e": 1.48, "change_in_work_function_eV": -0.41, "segregation_energy_eV": -1.15}, "change_in_work_of_separation_eV_per_guest": {"r²SCAN": -0.82, "PBEsol": -0.8, "RPBE": -0.66}, "at_this_coverage": {"r²SCAN": {"J_m2": -0.23, "percent_of_the_clean_work": -6.3}}, "agreement": "The methods agree on the sign. In r²SCAN, PBEsol and RPBE it lowers the work of separation of the boundary. They span 0.16 eV, or 20% of the largest."}, "with_the_guest_left_where_that_cut_finds_it": "the same form", "notes_on_the_results": {"doubts": ["So its faces are metastable, and the value of a guest that disturbs them is unsure by up to about 0.7 eV."]}}, "structure": {"about": "The lowest form at the boundary, relaxed in r²SCAN, in Å, from the guest outwards. The boundary is normal to z.", "cell": [[8.1, 0.0, 0.0], [4.05, 7.015, 0.0], [0.0, 0.0, 27.127]], "atoms": "Mg 0.00 0.00 0.00; Ni 0.00 0.00 2.65; Ni 0.00 0.00 -2.65; Ni -2.06 1.19 -1.20; Ni -2.06 1.19 1.20; Ni 0.00 -2.38 1.20; Ni 0.00 -2.38 -1.20; Ni 2.07 1.19 1.20; Ni 2.07 1.19 -1.20; Al -2.02 -1.17 -1.77; Al -2.02 -1.17 1.77; Al 2.02 -1.17 1.77; Al 2.02 -1.17 -1.77; Al 0.00 2.33 1.77; Al 0.00 2.33 -1.77; Al -4.05 0.00 0.00; Al -2.03 -3.51 0.00; Al 2.02 1.17 -3.54; Al -2.02 1.17 3.54; Al 2.02 1.17 3.54; Al -2.02 1.17 -3.54; Al 0.00 -2.34 3.54; Al 0.00 -2.34 -3.54; Ni -2.03 -3.50 -2.60; Ni -2.03 -3.50 2.60; Ni -4.05 0.00 -2.60; Ni -4.05 0.00 2.60; Ni -4.05 -2.34 -1.19; Ni -4.05 -2.34 1.19; Ni 2.03 -1.17 4.30; Ni -2.03 -1.17 -4.30; Ni 2.03 -1.17 -4.30; Ni -2.03 -1.17 4.30; Ni 0.00 2.34 -4.30; Ni 0.00 2.34 4.30; Al 4.05 2.34 1.79; Al 4.05 2.34 -1.79; Al 0.00 0.00 5.14; Al 0.00 0.00 -5.14; Al -4.05 -2.34 -3.53; Al -4.05 -2.34 3.53; Ni 4.05 2.34 4.30; Ni 4.05 2.34 -4.31; Ni 2.02 1.17 -5.99; Ni 2.02 1.17 5.99; Ni -2.03 1.17 5.99; Ni -2.03 1.17 -5.99; Ni 0.00 -2.34 5.99; Ni 0.00 -2.34 -5.99; Al 2.02 3.51 5.13; Al 2.02 3.51 -5.13; Al 4.05 0.00 5.13; Al 4.05 0.00 -5.13; Al -6.07 -3.51 0.00; Al 2.02 -1.17 6.79; Al 0.00 2.34 -6.79; Al 2.02 -1.17 -6.79; Al 0.00 2.34 6.79; Al -2.03 -1.17 6.79; Al -2.03 -1.17 -6.79; Ni -6.07 -3.50 -2.60; Ni -6.07 -3.50 2.60; Ni -4.05 -2.34 -5.98; Ni -4.05 -2.34 5.98; Ni 0.00 0.00 -7.60; Ni 0.00 0.00 7.60; Al 4.05 2.34 6.79; Al 4.05 2.34 -6.79; Ni 4.05 0.00 7.60; Ni 4.05 0.00 -7.60; Ni 2.02 3.51 7.60; Ni 2.02 3.51 -7.60; Al 6.07 3.51 5.13; Al 6.07 3.51 -5.13; Al 2.02 1.17 -8.46; Al 2.02 1.17 8.46; Al -2.03 1.17 8.46; Al -2.03 1.17 -8.46; Al 0.00 -2.34 8.46; Al 0.00 -2.34 -8.46; Ni 0.00 2.34 -9.28; Ni 0.00 2.34 9.28; Ni 2.02 -1.17 -9.28; Ni 2.02 -1.17 9.28; Ni -2.03 -1.17 9.28; Ni -2.03 -1.17 -9.28; Al -4.05 -2.34 -8.45; Al -4.05 -2.34 8.45; Al 0.00 0.00 -10.04; Al -0.01 0.00 10.04; Ni 6.07 3.51 7.60; Ni 6.07 3.51 -7.60; Ni 4.05 2.34 9.28; Ni 4.05 2.34 -9.28; Al 2.02 3.50 10.04; Al 4.04 0.00 10.04; Al 2.02 3.50 -10.04; Al 4.04 0.00 -10.04; Ni 2.02 1.16 -10.98; Ni 2.02 1.16 10.98; Ni -2.03 1.16 -10.98; Ni -0.01 -2.34 10.98; Ni -2.03 1.16 10.98; Ni -0.01 -2.34 -10.98; Ni -4.06 -2.34 -10.98; Ni -4.06 -2.34 10.98; Al -0.01 2.33 11.80; Al -0.01 2.33 -11.80; Al 2.02 -1.17 11.80; Al 2.02 -1.17 -11.80; Al -2.03 -1.17 11.80; Al -2.03 -1.17 -11.80; Al 6.07 3.50 10.04; Al 6.07 3.50 -10.04; Ni -0.01 -0.01 12.38; Ni -0.01 -0.01 -12.38; Al 4.04 2.33 11.80; Al 4.04 2.33 -11.80; Ni 2.02 3.50 12.38; Ni 2.02 3.50 -12.38; Ni 4.04 -0.01 12.38; Ni 4.04 -0.01 -12.38; Al 2.02 1.16 13.56; Al -2.03 1.16 13.56; Al -0.01 -2.34 13.56; Ni 6.07 3.50 12.38; Ni 6.07 3.50 -12.38; Al -4.06 -2.34 13.56"}, "run_times": ["relaxations with the learned potential PET-MAD, which propose the guest's sites, 3 runs (128 atoms): 39 to 64 s each on 16 vCPUs (AMD EPYC, Intel Xeon).", "r²SCAN relaxation, 11 runs (128 atoms): 86 to 268 s each on 8 vCPUs (AMD EPYC, AMD EPYC 9755, Intel Xeon).", "r²SCAN single point, with a search for lower electronic states, in the DFT code, 2 runs (128 atoms): 30 to 34 s each on one H200.", "PBEsol stresses of the perfect crystal, for its lattice, in the DFT code (2 atoms): 5 s on 16 vCPUs (AMD EPYC).", "PBEsol single point, with a search for lower electronic states, in the DFT code (128 atoms): 20 s on one H200.", "PBEsol single point, with a search for lower electronic states, in the DFT code, 5 runs (128 atoms): 56 to 325 s each on 16 vCPUs (AMD EPYC, AMD EPYC 9755, Intel Xeon).", "RPBE stresses of the perfect crystal, for its lattice, in the DFT code (2 atoms): 7 s on 16 vCPUs (AMD EPYC).", "RPBE single point, with a search for lower electronic states, in the DFT code (128 atoms): 17 s on one H200.", "RPBE single point, with a search for lower electronic states, in the DFT code, 5 runs (128 atoms): 88 to 359 s each on 16 vCPUs (AMD EPYC, Intel Xeon).", "r²SCAN single point, with a search for lower electronic states, in the DFT code, 6 runs (128 atoms): 340 to 1,878 s each on 16 vCPUs (AMD EPYC, Intel Xeon)."]}